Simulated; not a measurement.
{"formula": "DyRh3B2", "space_group": "P6/mmm", "property": "optical response and colour of a metal", "method": {"name": "r²SCAN", "program": "our DFT code", "known_error": "In our tests on 21 metals, its reflectance near 633 nm missed the measured one by 4 percentage points in the median, but by 19 to 28 in copper, TiN and AuAl₂, and in an earlier test by 38 in VN."}, "notes": ["The spectrum is that of independent particles, without local fields or spin–orbit coupling. The free electrons' damping isn't calculated, but taken as 0.1 eV. The transitions between bands are smeared by 0.1 eV, and their lifetimes, which would smooth peaks and dips, are left out.", "A reflectance is a flat surface's at normal incidence, and the colour is that of its mirror reflection in daylight. They and ε are means over polarisations. The film is free-standing and has that mean ε, and the sunlight is AM1.5G. The sphere is far smaller than the wavelength, and a value for a range is a mean over photon energy.", "The 4f electrons of Dy are held in the core, so every transition from or to them is missing.", "The lowest plasmon is taken as the first energy at which ε₁ rises through zero with an ε₂ under 2, or under 5 if that zero is sharp. The strongest peak of energy loss can lie far higher. Over 8 eV ε₁ often grazes zero, so the plasmon can be many eV wide, and another zero could have counted. Its energy hasn't been tested against measurement.", "The remaining notes are on the crystal's structure and ground state.", "Dy is calculated as trivalent, with its 4f electrons held in the core, so their moment and levels are left out. Its PAW file is pslibrary's, regenerated with an added f projector that was set by agreement with VASP."], "values": {"unscreened_plasma_energy_of_free_electrons_eV": 4.92, "least_unscreened_plasma_energy_over_polarisations_eV": 2.97, "polarisation_of_plasmon_and_onset": "along c", "lowest_plasmon_eV": 12.97, "interband_onset_eV": null, "reflectance_percent": {"450 nm": 47, "550 nm": 53, "633 nm": 58, "650 nm": 59}, "permittivity_at_633_nm": {"ε1": -2.7, "ε2": 16}, "interband_ε2": {"0.5 eV": 41, "0.75 eV": 40, "1 eV": 27, "1.25 eV": 26, "1.5 eV": 27, "2 eV": 15, "3 eV": 13, "5 eV": 8.2}, "plasmonic_quality_−ε1/ε2_at_633_nm": 0.17, "colour_CIELAB": {"L*": 78, "a*": 2, "b*": 7, "C*": 7}, "sunlight_absorbed_by_an_opaque_piece_percent": 40, "daylight_through_a_10_nm_film_percent": 30, "width_of_hyperbolic_range_eV": 0.0, "absorption_of_a_small_sphere_in_water_um2_per_um3": {"400 to 700 nm": 18, "700 to 1350 nm": 3.7}, "mean_interband_ε2_from_800_to_2500_nm": 32}, "structure": {"cell": {"a": 5.385, "c": 3.112}, "sites": [["Dy", "1a", 0, 0, 0], ["Rh", "3g", 0.5, 0, 0.5], ["B", "2c", "1/3", "2/3", 0]], "relaxed_in": "r²SCAN", "starting_structure": "a calculated one from the Materials Project"}, "ground_state": {"method": "r²SCAN", "program": "our DFT code", "energy_above_hull_meV_per_atom": 0, "magnetic_order_without_4f_moments": "none"}, "notes_on_the_results": {"notes": ["The free electrons' plasma energy is 4.92 eV (3.0 across c and 7.4 along c). The plasmon is given for light polarised along c, where the crystal conducts best. That polarisation's ε₁ first rises through zero at 2.71 eV, but with an ε₂ of 6.8 that is too damped to count as a plasmon. The lowest zero that is sharp, or has little loss, is the plasmon at 12.97 eV.", "Up to 8 eV, the mean ε₂ of the transitions between bands has a local peak of 8.4 at 6.8 eV. For light polarised along c, the ε₂ of the transitions between bands is already over 1 at 0.3 eV, the lowest energy that is looked at, so no onset is given. A clear window, in which it stays under 1 just above the plasmon, is looked for only where the plasmon lies under 5 eV.", "At 633 nm, by axis, ε is 1.7 + 19i across c and −12 + 9.8i along c. Depending on the polarisation, it reflects 51% across c and 72% along c, a contrast of 20 points by the unrounded values.", "Between 0.5 and 5 eV, a small sphere of it in water absorbs with its most prominent peak at 4.31 eV, where its cross-section for each volume is 51 μm² per μm³ and ε is −0.84 + 6.7i for the polarisation that absorbs most. The sphere's plasmon needs ε₁ near −3.5 and a small ε₂.", "From 0.43 eV to 1.69 eV, ε₁ is negative for one polarisation and positive for another, and that is the widest of several such stretches. But to count as hyperbolic it has to be larger in size than ε₂ in both, and no such range is 0.05 eV wide. Within that stretch it comes nearest at 1.19 eV, where ε is 17 + 31i across c and −41 + 16i along c."]}, "run_times": {"this_property": ["Our DFT code, r²SCAN single point with independent-particle optics (6 atoms, 896 k-points, 46 empty bands): 13 min on 4 vCPUs (AMD EPYC)."]}}